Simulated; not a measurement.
{"formula": "Cd3TeS2", "space_group": "Fdd2", "property": "surface energy and band edges", "of": {"face": "(1 0 0)", "termination": "Cd, with CdTeS2 at 0.16 Å beneath it as cut"}, "method": {"name": "r²SCAN+rVV10 on a slab, with HSE06 for the band edges that are marked so", "program": "dft", "known_error": "In our tests on ten faces, ionisation energies were on average 0.4 eV off in HSE06 and 0.8 in r²SCAN, and up to 1.1 and 1.7 too low (MgO), and seven faces' affinities 0.3 and 0.4 eV off on average, and up to 0.9 and 1.2; the surface energy is untested."}, "notes": ["The cut breaks 5.1 Cd–S (2.53 to 2.57 Å) and 2.6 Cd–Te (2.79 to 2.80 Å) bonds per nm², for the two new faces together.", "The slab is bare and stoichiometric. A learned potential (PET-OMat) chose its cut and starting positions, from which r²SCAN+rVV10 relaxed it, with its middle held. A reconstruction may have been missed.", "The values leave out spin–orbit coupling.", "The remaining notes are on the crystal's structure and ground state.", "Without spin–orbit coupling, a narrow gap in r²SCAN+rVV10 of a compound of Sb, Te, Hg or Tl can be too wide as well as too narrow."], "values": {"surface_energy_J_per_m2": 0.47, "ionisation_energy_eV": 5.88, "electron_affinity_eV": 4.7, "ionisation_energy_hse06_eV": 6.15, "electron_affinity_hse06_eV": 4.48, "gap_at_face_eV": 1.18, "tensile_surface_stress_averaged_over_directions_N_per_m": 0.2, "outer_atoms_move_out_from_slab_middle_A": {"Cd": {"least": -0.62, "greatest": -0.47}}}, "structure": {"cell": {"a": 8.579, "b": 25.74, "c": 12.114}, "sites": [["Cd", "16b", 0.0005, 0.2406, 0], ["Cd", "16b", 0.0184, 0.4186, 0.5164], ["Cd", "16b", 0.0182, 0.0783, 0.511], ["Te", "16b", 0.0017, 0.3295, 0.1331], ["S", "8a", 0, 0, 0.1355], ["S", "8a", 0, 0, 0.6361], ["S", "16b", 0.0006, 0.164, 0.1334]], "relaxed_in": "r²SCAN+rVV10", "starting_structure": "a calculated one from the Alexandria database", "slab": {"atoms": 120, "thickness_A": 21.4, "surface_cell": {"a": 12.11, "b": 14.22, "gamma": 115.2}}}, "ground_state": {"method": "r²SCAN+rVV10", "program": "dft", "energy_above_hull_meV_per_atom": 23, "magnetic_order": "none"}, "run_times": {"this_property": ["The learned potential PET-OMat, first guess at the structure, which DFT may not use (24 atoms): 10 s on 4 vCPUs (Intel Xeon).", "The learned potential PET-OMat, screening and relaxations of candidate slabs, 3 runs (at most 128 atoms): from 71 s (1 face) to 6.4 min (15 faces) on 16 vCPUs (AMD EPYC), summing to 10 min.", "r²SCAN+rVV10 relaxation in a fixed cell (24 atoms, 9 k-points, cell with vacuum, 6 steps): 1.9 min on 4 vCPUs (Intel Xeon 6975P-C).", "r²SCAN+rVV10 relaxation in a fixed cell (72 atoms, 4 k-points, cell with vacuum, 6 steps): 87 s on 16 vCPUs (AMD EPYC).", "r²SCAN+rVV10 single point, 5 runs: from 38 s (24 atoms, 9 k-points, cell with vacuum) to 4.6 min (72 atoms, 4 k-points, cell with vacuum) on 4 vCPUs (Intel Xeon), summing to 9.4 min.", "r²SCAN+rVV10 relaxation in a fixed cell, 4 runs (cell with vacuum): from 50 s (48 atoms, 9 k-points, 5 steps) to 4.0 min (192 atoms, 1 k-point, 5 steps) on 16 vCPUs (AMD EPYC), summing to 10 min.", "r²SCAN+rVV10 single point, 9 runs: from 22 s (72 atoms, 1 k-point, cell with vacuum) to 8.4 min (192 atoms, 4 k-points, cell with vacuum) on 16 vCPUs (AMD EPYC), summing to 29 min.", "r²SCAN+rVV10 single point (24 atoms, 4 k-points, cell with vacuum): 24 s on 4 vCPUs (AMD EPYC).", "r²SCAN+rVV10 single point (192 atoms, 9 k-points, cell with vacuum): 5.7 min on 32 vCPUs (AMD EPYC).", "r²SCAN+rVV10 single point with band energies, 3 runs: from 14 s (24 atoms, 32 k-points, bands at 1 k-point) to 8.9 min (120 atoms, 4 k-points, bands at 14 k-points, cell with vacuum) on 16 vCPUs (AMD EPYC), summing to 11 min.", "r²SCAN+rVV10 single point with band energies (192 atoms, 4 k-points, bands at 8 k-points, cell with vacuum): 8.8 min on 32 vCPUs (AMD EPYC).", "r²SCAN+rVV10 single point with band energies (24 atoms, 15 k-points, bands at 1 k-point): 29 s on 4 vCPUs (AMD EPYC).", "HSE06 single point (24 atoms, 32 k-points): 54 s on 32 vCPUs (AMD EPYC).", "HSE06 single point, 3 runs (cell with vacuum): from 45 s (24 atoms, 4 k-points) to 5.1 min (120 atoms, 1 k-point) on 16 vCPUs (AMD EPYC), summing to 7.4 min.", "Together these used 27 vCPU-hours.", "These runs were for 4 cuts of its faces together."]}}